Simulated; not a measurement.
{"formula": "La3AgAl3Sn2", "space_group": "P-62m", "property": "relaxed structure and formation energy", "method": {"name": "r²SCAN", "program": "dft", "known_error": "On alloys and other crystals with few anions or none in our tests, it missed measured formation enthalpies by 0.05 eV per atom and volumes by 1.5% on average. Its competing phases and elements may have used any of our builds. Put on one zero, their energies agreed within 0.13 meV per atom in nine of ten, but about one magnetic run in fifty ended in another state."}, "notes": ["A learned potential took the relaxation's first steps, and DFT finished it. No distortion of lower symmetry was looked for, except any that an order of spins or orbitals brings, so the crystal may be unstable against one.", "The values with spin–orbit coupling rest on a further run, with no atom moved. All the others leave it out.", "The hull is built from a list of measured and predicted phases of these elements, in the same method. Most of those were relaxed by a learned potential and then loosely by DFT, which in a few left the potential's cell as it was.", "In our tests the cohesive energies of 22 transition metals missed by 0.4 eV per atom on average, and a compound carries its elements' errors in proportion.", "The states at the Fermi level are averaged over about 0.1 eV.", "The formation energy is relative to double hcp La, fcc Ag, fcc Al and grey Sn.", "Our list of phases has no other structure of this formula, so none was compared.", "r²SCAN puts grey tin, the reference for Sn, about 0.1 eV per atom too far below white tin, the metal (against the real difference in Mehl et al., arXiv:2010.07168). So a metal's formation energy can be about 0.1 eV too high for each Sn atom, as our fit to measured intermetallics also finds, with a wide scatter. That changes its energy above the hull only where elemental Sn is a competing phase."], "values": {"formation_energy_eV_per_atom": -0.594, "energy_above_hull_meV_per_atom": 75, "cohesive_energy_eV_per_atom": 4.15, "band_gap_eV": 0.0, "states_at_fermi_level_per_eV_per_atom": 0.44, "unenhanced_sommerfeld_coefficient_mJ_per_K2_per_mol_of_atoms": 1.04, "density_g_per_cm3": 6.06, "volume_Å3_per_atom": 25.65, "magnetic_order": "none", "formation_energy_with_spin_orbit_eV_per_atom": -0.597, "band_gap_with_spin_orbit_eV": 0.0, "states_at_fermi_level_with_spin_orbit_per_eV_per_atom": 0.44, "dimensions_of_bonding": 3, "is_polar": false, "nearest_neighbours_Å": {"Ag–Al": 2.84, "La–Ag": 3.05, "Al–Sn": 3.06}, "neighbours": {"La": "1 Ag at 3.05 Å, 4 Sn at 3.27 Å, 6 Al (4 at 3.51 and 2 at 3.69 Å) and 4 La at 4.02 Å", "Ag": "6 Al at 2.84 Å and 3 La at 3.05 Å", "Al": "2 Ag at 2.84 Å, 2 Al at 2.90 Å, 2 Sn at 3.06 Å and 6 La (4 at 3.51 and 2 at 3.69 Å)", "Sn": "3 Al at 3.06 Å and 6 La at 3.27 Å"}, "lowest_mixture_of_other_formulas": [{"formula": "LaAgAl3", "space_group": "Cmcm", "share_of_atoms": 0.556, "formation_energy_eV_per_atom": -0.469, "structure_is_from": "Alexandria"}, {"formula": "LaSn", "space_group": "Cmcm", "share_of_atoms": 0.444, "formation_energy_eV_per_atom": -0.919, "structure_is_from": "the Materials Project"}], "energy_above_that_mixture_meV_per_atom": 75}, "structure": {"cell": {"a": 7.614, "c": 4.597}, "sites": [["La", "3f", 0.4011, 0, 0], ["Ag", "1a", 0, 0, 0], ["Al", "3g", 0.7802, 0, 0.5], ["Sn", "2d", "1/3", "2/3", 0.5]], "relaxed_in": "r²SCAN", "before_relaxation": {"source": "a guess, made by putting other elements into a known structure and scaling its cell", "space_group": "P-62m", "cell": {"a": 7.659, "c": 4.589}, "sites": [["La", "3f", 0.4062, 0, 0], ["Ag", "1a", 0, 0, 0], ["Al", "3g", 0.7634, 0, 0.5], ["Sn", "2d", "1/3", "2/3", 0.5]]}}, "notes_on_the_results": {"notes": ["No lower state came from starting with parallel or opposed spins."]}, "run_times": {"relaxation_and_ground_state": ["The learned potential PET-MAD, first guess at the structure, which DFT may not use (9 atoms): 17 s on 4 vCPUs (AMD EPYC).", "r²SCAN single point, 8 runs (9 atoms): from 11 s (200 k-points, light settings) to 35 s (200 k-points, spin-polarised, light settings) on 4 vCPUs (AMD EPYC), summing to 2.5 min.", "r²SCAN single point, 4 runs (18 atoms, spin-polarised, light settings): from 12 s to 61 s (both of those: 100 k-points) on 16 vCPUs, summing to 2.1 min.", "r²SCAN relaxation (9 atoms, 200 k-points, 5 steps): 27 s on 4 vCPUs (AMD EPYC).", "r²SCAN single point with band energies (9 atoms, 225 k-points, bands at 108 k-points): 7 s on 16 vCPUs (AMD EPYC).", "r²SCAN single point with density of states (9 atoms, 112 k-points, 896-point k-mesh for the density of states): 16 s on 4 vCPUs (AMD EPYC).", "r²SCAN+SOC single point with density of states (9 atoms, 112 k-points, 896-point k-mesh for the density of states): 22 s on 16 vCPUs (AMD EPYC).", "Together these used 56 vCPU-minutes."]}}